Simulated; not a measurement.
{"formula": "Pd6Au3In", "space_group": "P2_1/m", "property": "electric field gradients and quadrupole couplings", "method": {"name": "r²SCAN", "program": "our DFT code", "known_error": "These runs use's own PAW data, which differ from the ground state's."}, "notes": ["The gradients are for atoms at rest. Vzz is the tensor's principal value of largest size. A coupling is the size of eQVzz/h, for the isotope's tabulated quadrupole moment Q (Stone, IAEA, INDC(NDS)-0833, 2021). A site's number counts its element's sites in the structure's order.", "Spin–orbit coupling is left out, which can move the gradients at and beside Au and In. In our tests it moved some heavy elements' by next to nothing, and Bi's in Bi₂Se₃ by over half."], "caution": "Some of these results are doubtful; see the notes after them.", "values": {"sites": {"Pd1": {"Vzz_1e21_V_per_m2": 1.03, "asymmetry": 0.27, "isotope": "105Pd", "quadrupole_coupling_size_MHz": 16.4, "highest_NQR_line_MHz": 4.84}, "Pd2": {"Vzz_1e21_V_per_m2": 3.76, "asymmetry": 0.83, "isotope": "105Pd", "quadrupole_coupling_size_MHz": 60.0, "highest_NQR_line_MHz": 16.3}, "Pd3": {"Vzz_1e21_V_per_m2": -1.94, "asymmetry": 0.24, "isotope": "105Pd", "quadrupole_coupling_size_MHz": 30.9, "highest_NQR_line_MHz": 9.16}, "Pd4": {"Vzz_1e21_V_per_m2": 2.84, "asymmetry": 0.18, "isotope": "105Pd", "quadrupole_coupling_size_MHz": 45.3, "highest_NQR_line_MHz": 13.5}, "Pd5": {"Vzz_1e21_V_per_m2": 3.96, "asymmetry": 0.71, "isotope": "105Pd", "quadrupole_coupling_size_MHz": 63.2, "highest_NQR_line_MHz": 17.6}, "Pd6": {"Vzz_1e21_V_per_m2": 2.24, "asymmetry": 0.45, "isotope": "105Pd", "quadrupole_coupling_size_MHz": 35.7, "highest_NQR_line_MHz": 10.3}, "Au1": {"Vzz_1e21_V_per_m2": -0.91, "asymmetry": 0.92, "Vzz_axis": "at 62° to its shortest bond (to Pd)", "isotope": "197Au", "quadrupole_coupling_size_MHz": 12.0, "highest_NQR_line_MHz": 6.81}, "Au2": {"Vzz_1e21_V_per_m2": 2.02, "asymmetry": 0.35, "Vzz_axis": "towards a neighbouring Pd", "isotope": "197Au", "quadrupole_coupling_size_MHz": 26.7, "highest_NQR_line_MHz": 13.6}, "Au3": {"Vzz_1e21_V_per_m2": 1.67, "asymmetry": 0.93, "Vzz_axis": "towards a neighbouring Pd", "isotope": "197Au", "quadrupole_coupling_size_MHz": 22.1, "highest_NQR_line_MHz": 12.5}, "In": {"Vzz_1e21_V_per_m2": 3.75, "asymmetry": 0.67, "isotope": "115In", "quadrupole_coupling_size_MHz": 70.0, "highest_NQR_line_MHz": 11.2}}}, "structure": {"cell": {"a": 8.665, "b": 4.112, "c": 9.077, "beta": 93.6}, "sites": [["Pd", "2e", 0.0476, 0.25, 0.3999], ["Pd", "2e", 0.261, 0.25, 0.0018], ["Pd", "2e", 0.3443, 0.25, 0.305], ["Pd", "2e", 0.4514, 0.25, 0.5977], ["Pd", "2e", 0.6394, 0.25, 0.1916], ["Pd", "2e", 0.8551, 0.25, 0.7988], ["Au", "2e", 0.1553, 0.25, 0.7007], ["Au", "2e", 0.7495, 0.25, 0.5006], ["Au", "2e", 0.9472, 0.25, 0.0988], ["In", "2e", 0.5611, 0.25, 0.8815]], "relaxed_in": "r²SCAN", "starting_structure": "a calculated one from the Alexandria database"}, "ground_state": {"method": "r²SCAN", "program": "our DFT code", "energy_above_hull_meV_per_atom": 24, "magnetic_order": "none"}, "notes_on_the_results": {"notes": ["At Au1, a coarser mesh of k-points changes the gradient by 9%.", "At Au2, a coarser mesh of k-points changes the gradient by 7%.", "At Au3, a coarser mesh of k-points changes the gradient by 9%.", "By Löwdin's projections in our DFT code, Au1's d orbitals hold 9.73 electrons, and dxy + dx²−y² − (dxz + dyz)/2 − dz² is 0.00, with z along the axis of Vzz; Au2's d orbitals hold 9.72 electrons, and dxy + dx²−y² − (dxz + dyz)/2 − dz² is −0.01, with z along the axis of Vzz; Au3's d orbitals hold 9.73 electrons, and dxy + dx²−y² − (dxz + dyz)/2 − dz² is −0.01, with z along the axis of Vzz. These counts move charge from anions to cations, so they compare only between sites with like neighbours, and to about 0.03 electron. A positive imbalance makes Vzz more positive, but uneven p orbitals, which aren't counted, often outweigh it.", "The gradient at Pd1, Pd2, Pd3, Pd4, Pd5 and Pd6 is what is left of large parts that cancel. In our repeats of gradients over 0.3 × 10²¹ V/m² that passed our other checks, our DFT code's and VASP's sizes differed by over a quarter at 3 of 36 sites of Pd.", "The gradient at Au1, Au2 and Au3 is less sure than the known error says. Those of linear gold(I) were 11 to 38% too small, and those of square-planar gold(III) up to 1.9 mm/s off, most of all where the measured one is near zero.", "At Pd1, Pd2, Pd3, Pd4, Pd5, Pd6 and In, a coarser mesh of k-points may change the gradient by up to a quarter, or by 0.04 × 10²¹ V/m² where it is small.", "Where the asymmetry is near 1, Vzz's sign and axis say little."]}, "run_times": {"this_property": ["Our DFT code, r²SCAN single point with electric field gradients (20 atoms, 616 k-points): 96 s on 16 vCPUs (Intel Xeon).", "Our DFT code, r²SCAN single point with electric field gradients on a coarser k-mesh as a check (20 atoms, 300 k-points): 53 s on 16 vCPUs (Intel Xeon).", "Our DFT code, r²SCAN single point (20 atoms, 300 k-points): 85 s on 16 vCPUs (Intel Xeon).", "Together these used 62 vCPU-minutes."]}}